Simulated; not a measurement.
{"formula": "FeAl2Se4", "space_group": "I-4", "property": "lattice thermal conductivity", "of": {"temperature_K": 300}, "method": {"name": "harmonic phonons by finite displacements in r²SCAN", "program": "The DFT code for the forces and phonopy 4.13 for the interpolation, with our own scripts for the force constants and sums"}, "notes": ["Its magnetic state has less symmetry than its space group, as has any distortion that comes with it, which can split modes, and where it makes two kinds of one named point, the softer is listed.", "Wavevectors q are in the reciprocal axes of the conventional cell.", "The remaining notes are on the crystal's structure and ground state.", "r²SCAN can choose the wrong magnetic order, or give one to a crystal that really has none."], "caution": "Some of these results are doubtful; see the notes after them.", "structure": {"cell": {"a": 5.661, "c": 10.698}, "sites": [["Fe", "2a", 0, 0, 0], ["Al", "2b", 0, 0, 0.5], ["Al", "2c", 0, 0.5, 0.25], ["Se", "8g", 0.2414, 0.2479, 0.63]], "relaxed_in": "r²SCAN", "starting_structure": "a calculated one from the Alexandria database"}, "values": {"conductivity_W_per_m_K": null}, "ground_state": {"method": "r²SCAN", "program": "dft", "energy_above_hull_meV_per_atom": 13, "magnetic_order": "antiferromagnetic"}, "notes_on_the_results": {"notes": ["No conductivity was calculated, since the Boltzmann equation needs every phonon to be real.", "Harmonic force constants are symmetric, but those from this crystal's frozen waves depart from that by up to 1.8 eV/Å², where under 0.01 is usual. So the waves' forces are unsound, perhaps because the electrons didn't keep one state as the atoms moved, and they don't show whether the crystal would distort. None of the spectrum's numbers counts as a value.", "There are imaginary modes at 8 of the 8 wavevectors that were calculated. The lowest calculated mode is 244i cm⁻¹ at q = (1/2, 0, 1/2). It has 87% of its kinetic energy on Se, and moves the atoms mostly perpendicular to c. Se moves furthest.", "In a magnet with a gap, an imaginary mode of over half the spectrum's highest frequency may mean that the electrons' calculated state is itself unstable, or nearly so, to another order of charges or orbitals. Its size may then be far off, and it needn't show that the real crystal distorts.", "The remaining notes are on the crystal's structure and ground state.", "Without a U, the gap in r²SCAN of a compound with moments on an open d shell can be several times too narrow."], "on_the_method": {"known_error": "This calculation's forces are unsound, so the errors that the method had in our tests don't apply to it."}}, "run_times": {"this_property": ["r²SCAN single point, 190 runs (spin-polarised): from 40 s (14 atoms, 180 k-points) to 8.6 min (28 atoms, 90 k-points) on 16 vCPUs, summing to 12 h.", "PBEsol+U single point, 4 runs (14 atoms, spin-polarised): from 18 s (18 k-points, light settings) to 77 s (32 k-points) on 4 vCPUs (Intel Xeon), summing to 2.8 min.", "PBEsol+U single point (14 atoms, 126 k-points, spin-polarised): 44 s on 16 vCPUs (Intel Xeon).", "PBEsol+U search for the lowest filling of the orbitals, 2 runs (14 atoms, 12 k-points, spin-polarised, light settings): 36 s to 4.4 min each on 4 vCPUs (Intel Xeon).", "PBEsol+U relaxation (14 atoms, 32 k-points, spin-polarised, 5 steps): 25 s on 16 vCPUs (Intel Xeon).", "PBEsol+U single point with band energies, 3 runs (14 atoms, 126 k-points, spin-polarised): from 18 s (bands at 59 k-points) to 71 s (bands at 131 k-points) on 16 vCPUs, summing to 2.2 min.", "PBEsol+U DFPT permittivity and Born charges with their ground state (14 atoms, 60 k-points, 480-point k-mesh for the field's response in a reduced basis, spin-polarised): 8.3 min on 32 vCPUs (Intel Xeon).", "phonopy, phonon spectrum and thermal properties from given force constants (7 atoms): 3 s on 4 vCPUs (AMD EPYC).", "phonopy, phonon density of states from given force constants (7 atoms): 2 s on 4 vCPUs (AMD EPYC).", "Together these used 195 vCPU-hours."]}}